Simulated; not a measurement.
{"formula": "Cs4Ni3F10", "space_group": "Cmce", "property": "band gap and magnetic moments under pressure", "method": {"name": "r²SCAN+U (U = 2.4 eV on Ni), from cells of slightly less and more volume with the shape and atoms relaxed, at 0 K", "program": "dft", "known_error": "In our tests of r²SCAN on nine mostly stiff crystals without moments, the gap's dE/d ln V was on average 1.0 eV from the measured one and its dE/dP 7 meV per GPa, though a soft crystal's error per GPa can be many times that, and those tests say nothing of a magnet's slopes."}, "notes": ["The remaining notes are on the crystal's structure and ground state.", "In our tests on five chlorides and bromides, the gap in r²SCAN with a U was up to 1.5 eV too narrow. We have tested no fluoride, whose gap may be several eV too narrow.", "r²SCAN+U can choose the wrong magnetic order, or give one to a crystal that really has none."], "caution": "Some of these results are doubtful; see the notes after them.", "values": {"gap_slope_with_pressure_meV_per_GPa": 15.6, "gap_slope_with_log_volume_eV": -0.62, "least_direct_gap_slope_with_log_volume_eV": -0.71, "log_moment_slope_with_log_volume": 0.0, "hydrostatic_bulk_modulus_GPa": 39.6}, "structure": {"cell": {"a": 6.146, "b": 14.472, "c": 13.717}, "sites": [["Cs", "8f", 0, 0.0467, 0.3609], ["Cs", "8f", 0, 0.2457, 0.1123], ["Ni", "4a", 0, 0, 0], ["Ni", "8f", 0, 0.1172, 0.8461], ["F", "8e", 0.25, 0.3883, 0.25], ["F", "8f", 0, 0.0264, 0.1437], ["F", "8f", 0, 0.2489, 0.3507], ["F", "16g", 0.2135, 0.0987, 0.9612]], "relaxed_in": "r²SCAN+U (U = 2.4 eV on Ni)", "starting_structure": "a measured one from the Crystallography Open Database"}, "ground_state": {"method": "r²SCAN+U", "program": "dft", "energy_above_hull_meV_per_atom": 0, "band_gap_eV": 5.06, "magnetic_order": "antiferromagnetic"}, "notes_on_the_results": {"notes": ["With 2% less and more volume (steps of 0.02 in ln V), and the shape and atoms relaxed, in the same magnetic order, the pressure changes by +0.84 and −0.74 GPa, which is a bulk modulus of 39.6 GPa. Each 1% of volume changes a by 0.31%, b by 0.34% and c by 0.34%.", "The r²SCAN+U gap changes by +11 meV when squeezed and by −14 meV when stretched, so dE/d ln V is −0.62 eV and dE/dP is 15.6 meV per GPa.", "The least direct gap changes by +13 meV when squeezed and by −16 meV when stretched, so its dE/d ln V is −0.71 eV and its dE/dP is 18.0 meV per GPa.", "The integral of the spin density's size, which is 0.36 μB per atom, changes by −0.01% when squeezed and by +0.01% when stretched, so d ln m/d ln V is 0.00.", "A slope of under 1 eV in the volume is within the method's error, so even its sign is unsure."]}, "run_times": {"this_property": ["r²SCAN+U relaxation in a fixed cell, 6 runs (34 atoms, 80 k-points, spin-polarised): from 58 s (1 step) to 1.8 min (4 steps) on 16 vCPUs (AMD EPYC), summing to 8.9 min.", "r²SCAN+U single point with band energies, 3 runs (34 atoms, 80 k-points, bands at 27 k-points, spin-polarised): 46 to 48 s each on 16 vCPUs (AMD EPYC), summing to 2.4 min.", "Together these used 3.0 vCPU-hours."]}}